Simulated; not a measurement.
{"formula": "Li2BiIO6", "space_group": "R-3", "property": "Bader charges", "method": {"name": "r²SCAN, with Bader's analysis of the density", "program": "our DFT code", "known_error": "In our tests on over 100 crystals, our DFT code's and VASP's mean charges of an element differed by 0.01 e in the median, and by about 0.3 e at most, in perchlorates, where our DFT code's match a calculation with all the electrons."}, "notes": ["A Bader charge is not an oxidation state: in a salt it's usually smaller, and in an alloy it also counts how the atoms share the space.", "Our own script averages the atoms' charges, and gives any maximum of the density on a bond between two like atoms of a non-metal or metalloid to those atoms.", "The values leave out spin–orbit coupling.", "The remaining notes are on the crystal's structure and ground state.", "With spin–orbit coupling a gap in r²SCAN is usually too narrow, so it needn't be nearer the real one than the gap without."], "values": {"mean_charges_e": {"Li": 0.9, "Bi": 2.12, "I": 3.65, "O": -1.26}, "mean_basin_volumes_Å3": {"Li": 3.0, "Bi": 18.1, "I": 8.4, "O": 14.8}}, "structure": {"cell": {"a": 5.187, "c": 15.623}, "sites": [["Li", "6c", 0, 0, 0.1965], ["Bi", "3a", 0, 0, 0], ["I", "3b", 0, 0, 0.5], ["O", "18f", 0.0105, 0.3056, 0.5679]], "relaxed_in": "r²SCAN", "starting_structure": "a calculated one from the Alexandria database"}, "ground_state": {"method": "r²SCAN", "program": "our DFT code", "energy_above_hull_meV_per_atom": 13, "magnetic_order": "none"}, "notes_on_the_results": {"notes": ["The remaining notes are on the crystal's structure and ground state.", "Without spin–orbit coupling, a wide gap in r²SCAN of an oxide of Bi is typically within about 10% of the measured edge of absorption."]}, "run_times": {"this_property": ["Our DFT code, r²SCAN single point with Bader charges (10 atoms, 7×7×7 k-mesh): 15 s on 4 vCPUs (Intel Xeon)."]}}